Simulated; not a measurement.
{"formula": "C6H4N2O5", "space_group": "P2_12_12_1", "property": "Bader charges", "method": {"name": "r²SCAN+rVV10, with Bader's analysis of the density", "program": "our DFT code", "known_error": "In our tests on over 100 crystals, our DFT code's and VASP's mean charges of an element differed by 0.01 e in the median, and by about 0.3 e at most, in perchlorates, where our DFT code's match a calculation with all the electrons."}, "notes": ["Sites are numbered by element in the order of the structure's list, and are given only where an element's atoms differ by 0.05 e or more.", "A Bader charge is not an oxidation state: in a salt it's usually smaller, and in an alloy it also counts how the atoms share the space.", "Our own script averages the atoms' charges, and gives any maximum of the density on a bond between two like atoms of a non-metal or metalloid to those atoms.", "The remaining notes are on the crystal's structure and ground state.", "In a crystal of molecules, the gap in r²SCAN+rVV10 was typically 35 to 45% narrower than by G₀W₀ in our tests."], "structure": {"cell": {"a": 4.954, "b": 6.158, "c": 22.24}, "sites": [["C", "4a", 0.0391, 0.1658, 0.3842], ["C", "4a", 0.0332, 0.8652, 0.0914], ["C", "4a", 0.1002, 0.1027, 0.6629], ["C", "4a", 0.11, 0.5868, 0.1633], ["C", "4a", 0.17, 0.2996, 0.687], ["C", "4a", 0.2446, 0.0154, 0.6141], ["H", "4a", 0.0694, 0.5109, 0.82], ["H", "4a", 0.0575, 0.3672, 0.7241], ["H", "4a", 0.2075, 0.0757, 0.4024], ["H", "4a", 0.2688, 0.7921, 0.5565], ["O", "4a", 0.0525, 0.6199, 0.4817], ["O", "4a", 0.1627, 0.8267, 0.5928], ["O", "4a", 0.1703, 0.7906, 0.3288], ["O", "4a", 0.1762, 0.3085, 0.2304], ["O", "4a", 0.1743, 0.6524, 0.9737], ["N", "4a", 0.0337, 0.382, 0.1901], ["N", "4a", 0.1256, 0.4474, 0.4575]], "relaxed_in": "r²SCAN+rVV10", "starting_structure": "a measured one from the Crystallography Open Database"}, "values": {"mean_charges_e": {"C": 0.24, "H": 0.27, "O": -0.64, "N": 0.34}, "charges_of_unlike_sites_e": {"C1": 0.06, "C2": 0.32, "C3": 0.02, "C4": 0.29, "C5": 0.03, "C6": 0.69, "H1": 0.14, "H2": 0.14, "H3": 0.16, "H4": 0.66, "O1": -0.52, "O2": -1.18, "O3": -0.5, "O4": -0.5, "O5": -0.48}, "mean_basin_volumes_Å3": {"C": 9.5, "H": 4.5, "O": 15.9, "N": 6.9}}, "ground_state": {"method": "r²SCAN+rVV10", "program": "our DFT code", "energy_above_hull_meV_per_atom": 557, "magnetic_order": "none"}, "notes_on_the_results": {"notes": ["The remaining notes are on the crystal's structure and ground state.", "Its volume ends 7% smaller than in the measured structure from which it began. The calculation leaves out thermal and zero-point expansion."]}, "run_times": {"this_property": ["Our DFT code, r²SCAN+rVV10 single point with Bader charges (68 atoms, 60 k-points): 55 s on 16 vCPUs (Intel Xeon)."]}}